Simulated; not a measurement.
{"formula": "LuB2", "space_group": "P6/mmm", "property": "relaxed structure and ground state", "method": {"name": "LAK", "program": "VASP 6.6.1", "in_general": "The crystal is relaxed with density functional theory in VASP, a plane-wave PAW code, using LAK, a meta-GGA functional, with spin. DFT starts from a learned potential's guess (PET-MAD or PET-OMat) where that lies near the starting structure, and from the starting structure too where the guess goes far. A few collinear magnetic orders are tried wherever a moment survives, and the relaxation keeps the starting symmetry unless such an order lowers it. All this is at 0 K, for perfectly ordered crystals, without zero-point energy, spin–orbit coupling, a Hubbard U or long-range dispersion forces. VASP gives the energies, forces and stresses, and our own optimiser moves the atoms and the cell, with the stress corrected for the finite cutoff."}, "values": {"volume_Å3_per_atom": 11.35, "density_g_per_cm3": 9.58, "formation_energy_eV_per_atom": -0.695, "band_gap_eV": 0.0, "magnetic_order": "none"}, "structure": {"cell": {"a": 3.249, "c": 3.726}, "sites": [["Lu", "1a", 0, 0, 0], ["B", "2d", "1/3", "2/3", 0.5]], "relaxed_in": "LAK", "starting_structure": "a measured one from the Crystallography Open Database", "before_relaxation": {"space_group": "P6/mmm", "cell": {"a": 3.244, "c": 3.706}, "sites": [["Lu", "1a", 0, 0, 0], ["B", "2d", "1/3", "2/3", 0.5]]}}, "measured": ["Measured at an unlisted temperature: a = 3.244 Å and c = 3.706 Å (High Temperatures-High Pressures 22, 453, 1990; COD 1510749). The relaxed volume is 0.8% larger."], "notes_on_the_results": {"notes": ["Relaxed LuB₂: space group P6/mmm, 3 atoms in the primitive cell, 11.35 Å³ per atom, 9.58 g/cm³", "Neighbours: Lu has 12 B at 2.64 Å and 6 Lu at 3.25 Å. B has 3 B at 1.88 Å and 6 Lu at 2.64 Å.", "Formation energy: −0.695 eV per atom, from hcp Lu (space group P6_3/mmc, ferromagnetic in LAK, unlike the real metal) and α-rhombohedral B (space group R-3m).", "Magnetism: no moments. No lower state came from starting with parallel spins.", "Band gap (LAK): none, so it is a metal. The density of states at the Fermi level, averaged over about 0.1 eV, is 0.25 per eV per atom."]}, "run_times": {"this_calculation": ["VASP, LAK single point, 3 runs (3 atoms, light settings): from 43 s (900 k-points) to 88 s (900 k-points, spin-polarised) on 4 vCPUs (Intel Xeon), summing to 3.2 min.", "The learned potential PET-OMat, finite-difference Hessian to precondition DFT's relaxation, 2 runs (3 atoms): 9 to 11 s each on 4 vCPUs (AMD EPYC).", "VASP, LAK relaxation (3 atoms, 648 k-points, 3 steps): 2.3 min on 4 vCPUs (Intel Xeon).", "VASP, LAK relaxation (3 atoms, 3,584 k-points, 3 steps): 1.8 min on 16 vCPUs (Intel Xeon).", "VASP, LAK single point with band energies (3 atoms, 1,584 k-points, bands at 248 k-points): 3.7 min on 4 vCPUs (Intel Xeon).", "Together these used 67 vCPU-minutes."]}}